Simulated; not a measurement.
{"formula": "WRh8", "space_group": "I4/mmm", "property": "orbital make-up of the electronic states", "method": {"name": "r²SCAN, with Löwdin's projections of the states", "program": "our DFT code", "known_error": "In our tests on 61 crystals, our DFT code and VASP agreed within 0.05 eV on a centre and 1 point on a share nine times in ten, but another choice of orbitals often changes a share by 10 to 60% of itself, and typically moves a centre by 0.1 eV, or by 0.3 for an early metal's d and 0.7 for a metal's p."}, "notes": ["Our DFT code projects the states on free atoms' orbitals, made orthogonal by Löwdin's method, and our own script averages over energy, so counts and shares are approximate.", "A shell's centre is the mean energy of the middle 80% of its filled states, over all its element's atoms, and its marks are the means around their 10% and 90% points. Its count includes its share of the bonds, so a formally empty shell has one too.", "Energies are from the Fermi level, and states are counted down to −12 eV, or −17 for W 5d. A shell may have gaps between its marks, so its centre is a mean and needn't be a level. Weight in a distant band can pull a mark far out, and the centre too.", "Densities of states are of both spins, and are converged to about 5%, except beside narrow peaks and in dips. Those at the Fermi level are averaged over about 0.1 eV, so beside a steep edge they take in its tail.", "The rest of the states lies in shells that aren't named, such as most elements' outer s, or in no orbital, as between the atoms. Most metals' empty p shells aren't projected on, so their neighbours' counts and shares take in part of that weight.", "These states are calculated without spin–orbit coupling, which would split W 5d."], "values": {"filled_shells": {"W 5d": {"electrons_per_atom": 4.7, "centre_eV": -3.52, "lower_mark_eV": -5.7, "upper_mark_eV": -0.9}, "Rh 4d": {"electrons_per_atom": 8.2, "centre_eV": -3.02, "lower_mark_eV": -5.4, "upper_mark_eV": -0.7}}, "states_at_the_fermi_level_per_eV_per_atom": 0.96, "mean_states_per_eV_per_atom_in_ranges_from_the_fermi_level": {"−1.5 to 0 eV": 1.27, "−0.3 to 0 eV": 0.93, "0 to 0.3 eV": 0.87, "0 to 1.5 eV": 0.78}, "shares_at_the_fermi_level_percent": {"Rh 4d": 89, "W 5d": 4, "the rest": 7}, "states_at_the_fermi_level_per_eV_per_atom_of_its_element": {"W 5d": 0.32, "Rh 4d": 0.97}}, "structure": {"cell": {"a": 8.101, "c": 3.814}, "sites": [["W", "2a", 0, 0, 0], ["Rh", "8h", 0.3375, 0.3375, 0], ["Rh", "8i", 0.3313, 0, 0]], "relaxed_in": "r²SCAN", "starting_structure": "a calculated one, made by putting other elements into a structure from the Materials Project or the Crystallography Open Database and relaxing it with the learned potential PET-OMat"}, "ground_state": {"method": "r²SCAN", "program": "our DFT code", "energy_above_hull_meV_per_atom": 0, "magnetic_order": "none"}, "notes_on_the_results": {"notes": ["Within 1.5 eV of the Fermi level the density of states, per eV and atom and averaged over about 0.1 eV, is highest (1.46) at −1.00 eV. Within 1.5 eV of the Fermi level it is lowest (0.43) at +1.40 eV."]}, "run_times": {"this_property": ["Our DFT code, r²SCAN single point with density of states (9 atoms, 10×10×10 k-mesh, 19×19×19 k-mesh for the density of states): 49 s on 16 vCPUs (AMD EPYC)."]}}